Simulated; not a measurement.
{"formula": "C30H34", "space_group": "P-1", "property": "spin–orbit splittings at the band edges", "method": {"name": "r²SCAN with spin–orbit coupling", "program": "dft", "known_error": "In our tests on 11 semiconductors with no atom heavier than tellurium, r²SCAN's split-off energies were typically 5% under the measured ones (in Carrier and Wei, arXiv:cond-mat/0403409), while its gaps are usually too narrow, and its spin splittings have had only one test against measurement (Sakano et al., arXiv:1205.3005)."}, "notes": ["The bands, and so the gap, were made self-consistent with spin–orbit coupling, with no atom moved.", "The crystal has an inversion, which with time reversal keeps every level twofold, so no band's spins are split.", "Coordinates of k are in the reciprocal axes of the conventional cell."], "caution": "The crystal's structure or ground state is in some doubt; see the notes after the results.", "values": {"r²SCAN_gap_without_the_coupling_eV": 0.93, "r²SCAN_gap_with_the_coupling_eV": 0.93, "valence_top_at": "zone-boundary point k = (0.5, 0.5, 0.5)", "conduction_bottom_at": "zone-boundary point k = (0.5, 0.5, 0.5)", "valence_spin_splitting_meV": 0, "valence_spin_splitting_coefficient_α_eV_Å": 0, "conduction_spin_splitting_meV": 0, "conduction_spin_splitting_coefficient_α_eV_Å": 0}, "structure": {"cell": {"a": 4.638, "b": 10.174, "c": 11.679, "alpha": 84.05, "beta": 80.97, "gamma": 86.05}, "sites": [["C", "2i", 0.0194, 0.2803, 0.2042], ["C", "2i", 0.0326, 0.0305, 0.733], ["C", "2i", 0.0757, 0.5396, 0.6553], ["C", "2i", 0.1243, 0.8132, 0.8561], ["C", "2i", 0.1233, 0.1638, 0.5376], ["C", "2i", 0.1545, 0.9467, 0.8282], ["C", "2i", 0.1965, 0.6561, 0.7008], ["C", "2i", 0.2603, 0.0712, 0.6275], ["C", "2i", 0.278, 0.7712, 0.9551], ["C", "2i", 0.3142, 0.6532, 0.0208], ["C", "2i", 0.3289, 0.9942, 0.9084], ["C", "2i", 0.4032, 0.8845, 0.9839], ["C", "2i", 0.3899, 0.243, 0.8606], ["C", "2i", 0.43, 0.1176, 0.9246], ["C", "2i", 0.4835, 0.6479, 0.1129], ["H", "2i", 0.0182, 0.462, 0.7257], ["H", "2i", 0.0534, 0.8831, 0.492], ["H", "2i", 0.0781, 0.8797, 0.233], ["H", "2i", 0.0291, 0.2545, 0.5747], ["H", "2i", 0.1217, 0.4302, 0.3832], ["H", "2i", 0.1365, 0.0219, 0.2966], ["H", "2i", 0.1117, 0.3589, 0.1402], ["H", "2i", 0.204, 0.2306, 0.2423], ["H", "2i", 0.2349, 0.4962, 0.5884], ["H", "2i", 0.218, 0.564, 1.0042], ["H", "2i", 0.2583, 0.7322, 0.6293], ["H", "2i", 0.2819, 0.1923, 0.461], ["H", "2i", 0.2598, 0.2531, 0.7906], ["H", "2i", 0.3596, 0.9819, 0.5891], ["H", "2i", 0.3979, 0.6242, 0.736], ["H", "2i", 0.4387, 0.1185, 0.6556], ["H", "2i", 0.5144, 0.5539, 0.1636]], "relaxed_in": "r²SCAN+rVV10", "starting_structure": "a measured one from the Crystallography Open Database"}, "ground_state": {"method": "r²SCAN+rVV10", "program": "dft", "energy_above_hull_meV_per_atom": 104, "magnetic_order": "none"}, "notes_on_the_results": {"notes": ["Without the coupling, neither edge is a threefold level that lies clear of the other bands, so no split-off energy is given.", "The remaining notes are on the crystal's structure and ground state.", "Its volume ends 9% smaller than in the measured structure from which it began. The calculation leaves out thermal and zero-point expansion.", "In our tests on crystals of molecules, so narrow a gap in r²SCAN+rVV10 was typically 25 to 40% narrower than HSE06's, which may itself be too narrow."]}, "run_times": {"this_property": ["r²SCAN single point, 2 runs (64 atoms): 7 s (20 k-points) and 15 s (84 k-points) on 16 vCPUs (AMD EPYC).", "r²SCAN single point with band energies, 2 runs (64 atoms, 48 k-points): 22 s (bands at 44 k-points) and 80 s (bands at 154 k-points) on 16 vCPUs (Intel Xeon).", "r²SCAN+SOC single point with band energies (64 atoms, 32 k-points, with a search for the band edges over many further k-points): 27 s on 16 vCPUs (AMD EPYC).", "Together these used 40 vCPU-minutes."]}}